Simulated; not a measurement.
{"formula": "BaCu8Zn4", "space_group": "I4/mmm", "property": "orbital make-up of the electronic states", "method": {"name": "r²SCAN, with Löwdin's projections of the states", "program": "our DFT code", "known_error": "In our tests on 61 crystals, our DFT code and VASP agreed within 0.05 eV on a centre and 1 point on a share nine times in ten, but another choice of orbitals often changes a share by 10 to 60% of itself, and typically moves a centre by 0.1 eV, or by 0.3 for an early metal's d and 0.7 for a metal's p."}, "notes": ["Our DFT code projects the states on free atoms' orbitals, made orthogonal by Löwdin's method, and our own script averages over energy, so counts and shares are approximate.", "A shell's centre is the mean energy of the middle 80% of its filled states, over all its element's atoms, and its marks are the means around their 10% and 90% points. Its count includes its share of the bonds, so a formally empty shell has one too.", "In our tests against measurement (in arXiv:1505.05245 and arXiv:2007.11150), r²SCAN put the d states of Zn and Cd 1.6 to 3.2 eV too high.", "Energies are from the Fermi level, and states are counted down to −12 eV, or −17 for Ba 5p and Zn 3d. A shell may have gaps between its marks, so its centre is a mean and needn't be a level. Weight in a distant band can pull a mark far out, and the centre too.", "Densities of states are of both spins, and are converged to about 5%, except beside narrow peaks and in dips. Those at the Fermi level are averaged over about 0.1 eV, so beside a steep edge they take in its tail.", "The empty d shell of Ba is projected on for the shares, and not for the counts.", "The d shell of Ba is wide enough to take in part of the neighbours' states, so its weight at the Fermi level can be too high.", "These states are calculated without spin–orbit coupling, which would split Ba 5p."], "caution": "Some of these results are doubtful; see the notes after them.", "values": {"filled_shells": {"Ba 5p": {"electrons_per_atom": 6.0, "centre_eV": -13.33, "lower_mark_eV": -13.4, "upper_mark_eV": -12.2}, "Cu 3d": {"electrons_per_atom": 9.8, "centre_eV": -3.07, "lower_mark_eV": -4.2, "upper_mark_eV": -2.2}, "Zn 3d": {"electrons_per_atom": 10.0, "centre_eV": -7.68, "lower_mark_eV": -8.2, "upper_mark_eV": -7.2}}, "states_at_the_fermi_level_per_eV_per_atom": 0.45, "mean_states_per_eV_per_atom_in_ranges_from_the_fermi_level": {"−1.5 to 0 eV": 0.33, "−0.3 to 0 eV": 0.39, "0 to 0.3 eV": 0.41, "0 to 1.5 eV": 0.34}, "shares_at_the_fermi_level_percent": {"Ba 5d": 19, "Cu 3d": 16, "Zn 3d": 1, "the rest": 64}, "states_at_the_fermi_level_per_eV_per_atom_of_its_element": {"Ba 5d": 1.13, "Cu 3d": 0.11, "Zn 3d": 0.013}}, "structure": {"cell": {"a": 8.953, "c": 4.852}, "sites": [["Ba", "2a", 0, 0, 0], ["Cu", "8i", 0.359, 0, 0], ["Cu", "8j", 0.2385, 0.5, 0], ["Zn", "8f", 0.25, 0.25, 0.25]], "relaxed_in": "r²SCAN", "starting_structure": "a guess, made by putting other elements into a known structure and scaling its cell"}, "ground_state": {"method": "r²SCAN", "program": "our DFT code", "energy_above_hull_meV_per_atom": 108, "magnetic_order": "none"}, "notes_on_the_results": {"notes": ["Within 1.5 eV of the Fermi level the density of states, per eV and atom and averaged over about 0.1 eV, is highest (0.47) at +0.05 eV. Within 1.5 eV of the Fermi level it is lowest (0.23) at −0.65 eV.", "The rest of the states lies in shells that aren't named, such as most elements' outer s, or in no orbital, as between the atoms. At the Fermi level it is so large that the named shells are a poor description. Most metals' empty p shells aren't projected on, so their neighbours' counts and shares take in part of that weight."]}, "run_times": {"this_property": ["Our DFT code, r²SCAN single point with density of states, 2 runs (13 atoms, 8×8×8 k-mesh, 16×16×16 k-mesh for the density of states): 42 to 47 s each on 16 vCPUs (AMD EPYC).", "Of these, the runs added for the analysis of the shells (methods run: r²SCAN) used 11 vCPU-minutes.", "Of these, the runs added for the analysis of the Fermi level (methods run: r²SCAN) used 13 vCPU-minutes.", "A calculation may also rest on runs that weren't added for it."]}}